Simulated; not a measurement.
{"formula": "Tl3Pm2TmSe6", "space_group": "C2/m", "property": "effective masses", "method": {"name": "r²SCAN+rVV10 without spin–orbit coupling or phonons, as the bare bands' conductivity masses, averaged over each edge's carriers at 300 K", "program": "Our DFT code and BoltzTraP2 26.3.1", "known_error": "We have no test with 4f electrons in the core, and in our tests against HSE06 with spin–orbit coupling, r²SCAN's mean masses were 8% off for the electrons of 12 semiconductors and 13% off for the holes of nine, which were mostly too light."}, "notes": ["A carrier's mass is the harmonic mean over directions.", "The distance to the next band is the least at one k-point, among the states within 0.1 eV of the edge.", "Spin–orbit coupling on its heavy atoms can change the masses markedly.", "Real 4f levels, which are left out, can lie within the gap, and then take the place of a band edge.", "Coordinates of k are in the reciprocal axes of the conventional cell.", "The remaining notes are on the crystal's structure and ground state.", "Pm and Tm are calculated as trivalent, with their 4f electrons held in the core, so those moments and levels are left out. Their PAW files are pslibrary's, regenerated with an added f projector that was set by agreement with VASP.", "Tm's empty 4f level may really lie below the conduction band, and narrow the gap.", "The gap in r²SCAN+rVV10 is typically 20 to 30% too narrow, by our tests.", "The ground state's values with spin–orbit coupling are our DFT code's without it, plus the changes that VASP finds in r²SCAN, since our DFT code can't add it with our PAW files that hold 4f electrons in the core."], "values": {"electron_mass_mₑ": 0.83, "electron_masses_by_direction_mₑ": {"at 3° from a": 0.52, "along b": 0.69, "at 3° from the normal to the ab plane": 4.0}, "electron_density_of_states_mass_mₑ": 2.8, "effective_density_of_conduction_states_at_300_K_per_cm3": 1.2e+20, "conduction_bottom_at": "near k = (0.34, 1, −0.43)", "distance_to_the_next_conduction_band_eV": 0.18, "hole_mass_mₑ": 0.28, "hole_masses_by_direction_mₑ": {"normal to the ab plane": 0.17, "along a": 0.42, "along b": 0.42}, "hole_density_of_states_mass_mₑ": 0.3, "effective_density_of_valence_states_at_300_K_per_cm3": 4.1e+18, "valence_top_at": "zone-boundary point k = (0, 0, 0.5)", "distance_to_the_next_valence_band_eV": 1.02}, "structure": {"cell": {"a": 7.259, "b": 12.565, "c": 8.052, "beta": 107.47}, "sites": [["Tl", "2a", 0, 0, 0], ["Tl", "4g", 0, 0.3309, 0], ["Pm", "4h", 0, 0.1664, 0.5], ["Tm", "2d", 0, 0.5, 0.5], ["Se", "4i", 0.2473, 0, 0.7108], ["Se", "8j", 0.2306, 0.3386, 0.7078]], "relaxed_in": "r²SCAN+rVV10", "starting_structure": "a calculated one from the Alexandria database"}, "ground_state": {"method": "r²SCAN+rVV10", "program": "our DFT code", "energy_above_hull_meV_per_atom": 3, "magnetic_order_without_4f_moments": "none"}, "run_times": {"this_property": ["Our DFT code, r²SCAN+rVV10 single point with band energies, 6 runs (12 atoms, 24 k-points): from 16 s (bands at 55 k-points) to 58 s (bands at 320 k-points) on 16 vCPUs (Intel Xeon), summing to 3.4 min.", "Our DFT code, r²SCAN+rVV10 single point with band energies (12 atoms, 24 k-points, bands at 1 k-point): 22 s on 4 vCPUs (Intel Xeon).", "BoltzTraP2, band interpolation and Boltzmann transport (12 atoms, 5 bands, 708 irreducible k-points): 26 s on 4 vCPUs (Intel Xeon).", "Together these used 57 vCPU-minutes."]}}